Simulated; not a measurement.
{"formula": "BaSr3Si2", "space_group": "Pmc2_1", "property": "Pockels effect", "method": {"name": "r²SCAN perturbation theory for χ⁽²⁾, the Raman tensors, the Born charges and the vibrations at Γ, in a clamped cell at 0 K and at low optical frequency", "program": "The DFT code, with our own scripts for combining those by Veithen, Gonze and Ghosez's formula", "known_error": "The error of these figures isn't known, since our tests against measurement counted no such run."}, "caution": "Some of these results are doubtful; see the notes after them.", "structure": {"cell": {"a": 5.198, "b": 9.618, "c": 8.353}, "sites": [["Ba", "2a", 0, 0.0756, 0], ["Sr", "2a", 0, 0.3314, 0.3726], ["Sr", "2b", 0.5, 0.174, 0.6678], ["Sr", "2b", 0.5, 0.4254, 0.0439], ["Si", "2a", 0, 0.3547, 0.7589], ["Si", "2b", 0.5, 0.1516, 0.2786]], "relaxed_in": "r²SCAN", "starting_structure": "a calculated one from the Alexandria database"}, "values": {"largest_r_pm_per_V": null, "largest_n3r_pm_per_V": null, "largest_n3r_over_the_permittivity_along_the_field_pm_per_V": null}, "ground_state": {"method": "r²SCAN", "program": "dft", "energy_above_hull_meV_per_atom": 4, "magnetic_order": "none"}, "notes_on_the_results": {"notes": ["This run failed a check, so its figures are only in these notes, as calculated, and aren't given as values. In r²SCAN the least direct gap is only 0.34 eV, under our limit of 0.7 eV, below which a response of third order depends strongly on the gap, and may not be converged.", "The electrons' response keeps r²SCAN's own gap, which is about 0.3 eV on its k-mesh, though a mesh can miss the band edges. The cell is clamped, as above its acoustic resonances, so the part that a piezoelectric strain adds is left out.", "r in pm/V, with its electrons' and its ions' parts in brackets, and x, y and z along a, b and c: r₃₃ = +5.82 (+5.09, +0.72), r₁₃ = +4.34 (+0.75, +3.60), r₂₃ = +3.25 (+1.62, +1.64), r₄₂ = +2.26 (+1.51, +0.75), r₅₁ = +0.20 (+0.79, −0.59), and symmetry gives the rest.", "The largest coefficient for any polarisation of the light and direction of the field is 5.82 pm/V, for light polarised along c and a field along c. The clamped permittivity along that field is 29.4.", "Of that coefficient, taken as positive, the electrons give +5.09 pm/V and the ions +0.72. The ions' largest parts come from the vibrations at 90 cm⁻¹ (+0.62 pm/V, with its kinetic energy 82% on Sr and 13% on Ba), 53 cm⁻¹ (+0.54 pm/V, with 60% on Ba and 37% on Sr) and 73 cm⁻¹ (−0.32 pm/V, with 82% on Sr and 17% on Ba).", "The electrons' refractive index n at low frequency is 3.805 for light polarised along a, 3.569 along b and 3.693 along c. A field E changes the refractive index n by −n³rE/2.", "The product n³r reaches 293 pm/V, for about the same light and field as r.", "The ratio of n³r to the clamped permittivity along the field reaches 9.96 pm/V, for about the same light and field as r.", "The remaining notes are on the crystal's structure and ground state.", "In r²SCAN, a gap as narrow as this crystal's is often half the real one, or less."]}, "run_times": {"this_property": ["r²SCAN DFPT Raman tensors and χ⁽²⁾ with their ground state (12 atoms, 45 k-points, 325-point k-mesh for the density and further k-points of its own for the field's response): 18 min on 16 vCPUs (AMD EPYC).", "r²SCAN DFPT Γ-point phonons, permittivity and Born charges with their ground state (12 atoms, 90 k-points, further k-points of its own for the field's response): 2.2 min on 16 vCPUs (AMD EPYC).", "Together these used 5.3 vCPU-hours."]}}